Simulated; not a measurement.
{"formula": "RuSi", "space_group": "Immm", "property": "optical response and colour of a metal", "method": {"name": "r²SCAN", "program": "dft", "known_error": "In our tests on 21 metals, its reflectance near 633 nm missed the measured one by 4 percentage points in the median, but by 19 to 28 in copper, TiN and AuAl₂, and in an earlier test by 38 in VN."}, "notes": ["The spectrum is that of independent particles, without local fields or spin–orbit coupling. The free electrons' damping isn't calculated, but taken as 0.1 eV. The transitions between bands are smeared by 0.1 eV, and their lifetimes, which would smooth peaks and dips, are left out.", "The lowest plasmon is taken as the first energy at which ε₁ rises through zero with an ε₂ under 2, or under 5 if that zero is sharp. The strongest peak of energy loss can lie far higher. Over 8 eV ε₁ often grazes zero, so the plasmon can be many eV wide, and another zero could have counted. Its energy hasn't been tested against measurement."], "structure": {"cell": {"a": 2.939, "b": 4.988, "c": 7.247}, "sites": [["Ru", "4i", 0, 0, 0.2909], ["Si", "4g", 0, 0.2436, 0]], "relaxed_in": "r²SCAN", "starting_structure": "a calculated one from the Alexandria database"}, "values": {"unscreened_plasma_energy_of_free_electrons_eV": 4.19, "least_unscreened_plasma_energy_over_polarisations_eV": 2.35, "polarisation_of_plasmon_and_onset": "along a", "lowest_plasmon_eV": 23.64, "interband_onset_eV": null, "reflectance_percent": {"450 nm": 42, "550 nm": 39, "633 nm": 38, "650 nm": 37}, "permittivity_at_633_nm": {"ε1": 16, "ε2": 11}, "dip_in_reflectance": {"wavelength_nm": 660, "reflectance_percent": 37}, "interband_ε2": {"0.5 eV": 14, "0.75 eV": 14, "1 eV": 11, "1.25 eV": 13, "1.5 eV": 9.7, "2 eV": 12, "3 eV": 15, "5 eV": 10}, "colour_CIELAB": {"L*": 69, "a*": 1, "b*": -3, "C*": 3}, "sunlight_absorbed_by_an_opaque_piece_percent": 52, "daylight_through_a_10_nm_film_percent": 37, "width_of_hyperbolic_range_eV": 0.38, "absorption_of_a_small_sphere_in_water_um2_per_um3": {"400 to 700 nm": 10, "700 to 1350 nm": 8.3}, "mean_interband_ε2_from_800_to_2500_nm": 13}, "ground_state": {"method": "r²SCAN", "program": "dft", "energy_above_hull_meV_per_atom": 45, "magnetic_order": "none"}, "notes_on_the_results": {"notes": ["The DFT code found the electrons' ground state again for the spectrum, with its own PAW datasets, at the structure that an earlier build had relaxed. The spectrum's ε₁ includes, at each photon energy, the part from the empty bands above those that are summed, and from the atoms' cores where their datasets allow that.", "A reflectance is a flat surface's at normal incidence, and the colour is that of its mirror reflection in daylight. They and ε are means over polarisations. The film is free-standing, and the sunlight is AM1.5G. The sphere is far smaller than the wavelength, and a value for a range is a mean over photon energy. The dip is the lowest clear local minimum from 390 to 750 nm, and its place is only rough.", "The crystal is so anisotropic that the film is calculated from the whole tensor of ε, and not from its mean. The film's value is the daylight that passes through flat grains which are much wider than the wavelength, averaged over all their orientations, for unpolarised light that falls face on. A single crystal 10 nm thick would pass 27 to 49%, depending on its orientation. A film whose grains are far smaller than its thickness would pass 32%, by Bruggeman's effective medium. We haven't tested either model of the grains against a measured film, and grains of a size between them can give a value outside both.", "The free electrons' plasma energy is 4.19 eV (5.3 along a, 4.3 along b and 2.3 along c). The plasmon is given for light polarised along a, where the crystal conducts best. That polarisation's ε₁ first rises through zero at 1.74 eV, but with an ε₂ of 5.0 that is too damped to count as a plasmon. With such a loss a zero counts only if its width is under a fifth of its energy, and this one's width is 0.53 eV. The lowest zero that is sharp, or has little loss, is the plasmon at 23.64 eV.", "Up to 8 eV, the mean ε₂ of the transitions between bands has local peaks of 16 at 0.6 eV and 21 at 2.6 eV. For light polarised along a, the ε₂ of the transitions between bands is already over 1 at 0.3 eV, the lowest energy that is looked at, so no onset is given. A clear window, in which it stays under 1 just above the plasmon, is looked for only where the plasmon lies under 5 eV.", "At 633 nm, by axis, ε is 4.2 + 5.0i along a, 4.9 + 8.9i along b and 40 + 19i along c. Depending on the polarisation, it reflects 24% along a, 34% along b and 55% along c, a contrast of 32 points by the unrounded values.", "Between 0.5 and 5 eV, a small sphere of it in water absorbs with its most prominent peak at 1.67 eV, where its cross-section for each volume is 15 μm² per μm³ and ε is −1.4 + 5.6i for the polarisation that absorbs most. By 5 eV that cross-section has risen further, to 34. The sphere's plasmon needs ε₁ near −3.5 and a small ε₂.", "From 0.67 eV to 1.05 eV the crystal is hyperbolic: ε₁ is negative for one polarisation and positive for another, and in both larger in size than ε₂. The loss matters least at 0.86 eV, where ε is −25 + 14i along a, −5.4 + 19i along b and 18 + 9.9i along c. Its lower end is set by the positive ε₁, and just beyond it ε is 15 + 15i along c. Its upper end is set by the negative ε₁, and just beyond it ε is −11 + 12i along a.", "The remaining notes are on the crystal's structure and ground state.", "The crystal lies 45 meV per atom above another structure of this formula, one from the Materials Project in space group P2_13."]}, "run_times": {"this_property": ["r²SCAN single point with independent-particle optics (4 atoms, 1,080 k-points, 29 empty bands, k·p interpolation between the k-points): 16 s on 16 vCPUs (Intel Xeon)."]}}